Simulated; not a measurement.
{"formula": "HoP", "space_group": "Fm-3m", "property": "Seebeck coefficient against doping and temperature", "of": {"carriers": "electrons"}, "method": {"name": "Boltzmann equation at a constant relaxation time, on HSE06's bands without spin–orbit coupling, as our own script fitted them to its levels and r²SCAN's", "program": "Our DFT code and BoltzTraP2 26.3.1", "known_error": "In our tests on five undoped semimetals at 300 K, it had the wrong sign in two, and missed the measured coefficients by 8 to 79 μV/K, while it gave another, Fe₂VAl, a false gap of about 1 eV. In later tests with our DFT code on ScAs and WSi₂, whose bands overlap by over 1 eV, it had the right signs, and missed their small coefficients by up to 7 μV/K. Our only test on a doped crystal whose bands overlap by over 0.1 eV in r²SCAN was Cu₃SbSe₄, which is really a semiconductor, and there it missed measured coefficients by up to 370 μV/K. Those tests were with spin–orbit coupling."}, "notes": ["Each mass is that of one parabolic band with as many electrons and the same conductivity or Seebeck coefficient. Those are of the electrons alone, and count the undoped crystal's own among them.", "While one sign of carrier conducts, the coefficient depends on how the relaxation time changes with energy, and not on its length. The second set of values has scattering in proportion to the density of states, which in doped crystals missed measurements by more, nearly always falling short, and sometimes had the wrong sign. Among undoped semimetals it had the measured sign in CoSi, NbP, NbAs, TaAs and ScAs, but on r²SCAN's bands not in Fe₂VAl.", "Doping only moves the Fermi level in the static crystal's bands, which is crude at 10²¹ per cm³. Phonon drag and polarons are left out, and whether the crystal can be so doped or so heated isn't calculated.", "The remaining notes are on the crystal's structure and ground state.", "Ho is calculated as trivalent, with its 4f electrons held in the core, so their moment and levels are left out. Its PAW file is pslibrary's, regenerated with an added f projector that was set by agreement with VASP."], "caution": "Some of these results are doubtful; see the notes after them.", "values": {"net_doping_per_cm3": [1e+18, 1e+19, 1e+20, 1e+21], "seebeck_coefficient_microvolt_per_K": {"300 K": [-5, -5, -7, -16], "600 K": [-10, -10, -13, -30], "900 K": [-13, -14, -19, -42]}, "seebeck_coefficient_with_scattering_by_density_of_states_microvolt_per_K": {"300 K": [-5, -5, -6, -7], "600 K": [-10, -10, -12, -15], "900 K": [-14, -15, -17, -21]}, "conductivity_over_relaxation_time_1e18_per_ohm_m_s": {"300 K": [67, 67, 68, 120], "600 K": [68, 68, 70, 120], "900 K": [71, 71, 73, 120]}, "undoped_seebeck_coefficient_microvolt_per_K": {"300 K": -5, "600 K": -10, "900 K": -13}, "undoped_seebeck_coefficient_with_scattering_by_density_of_states_microvolt_per_K": {"300 K": -5, "600 K": -10, "900 K": -14}, "undoped_conductivity_over_relaxation_time_1e18_per_ohm_m_s": {"300 K": 67, "600 K": 68, "900 K": 71}, "undoped_carriers_of_each_sign_per_cm3": {"300 K": 2.4e+20, "600 K": 2.5e+20, "900 K": 2.7e+20}, "fermi_level_above_the_conduction_band_bottom_eV": {"300 K": [0.3, 0.3, 0.33, 0.65], "600 K": [0.3, 0.3, 0.33, 0.64], "900 K": [0.3, 0.3, 0.33, 0.64]}, "conductivity_mass_in_electron_masses": {"300 K": [0.17, 0.17, 0.18, 0.24], "600 K": [0.18, 0.18, 0.18, 0.24], "900 K": [0.19, 0.19, 0.19, 0.25]}, "seebeck_mass_in_electron_masses": {"300 K": [0.44, 0.44, 0.45, 0.54], "600 K": [0.45, 0.45, 0.46, 0.54], "900 K": [0.46, 0.46, 0.47, 0.55]}, "highest_power_factor_over_relaxation_time_1e10_W_per_m_K2_s": {"300 K": 2.9, "600 K": 10, "900 K": 21}, "doping_at_that_power_factor_per_cm3": {"300 K": 1e+21, "600 K": 1e+21, "900 K": 1e+21}, "seebeck_coefficient_at_that_power_factor_microvolt_per_K": {"300 K": -16, "600 K": -30, "900 K": -42}, "overlap_of_these_bands_eV": 0.59}, "structure": {"cell": {"a": 5.634}, "sites": [["Ho", "4a", 0, 0, 0], ["P", "4b", 0.5, 0.5, 0.5]], "relaxed_in": "r²SCAN", "starting_structure": "a measured one from the Crystallography Open Database"}, "ground_state": {"method": "r²SCAN", "program": "our DFT code", "energy_above_hull_meV_per_atom": 0, "magnetic_order_without_4f_moments": "none"}, "notes_on_the_results": {"notes": ["The bands are r²SCAN's, corrected by a fit to HSE06's own levels at 64 k-points. Near the edges the fit misses a point that is left out of it by about 1 meV, on average.", "The bands have an overlap of 0.59 eV, against an overlap of 0.70 eV in r²SCAN. A narrow gap or an overlap can change much with the method, and these results with it. The 4f electrons of Ho are held in the core. That leaves out their moments, which would scatter the carriers, and their levels, which may lie in the gap and trap them.", "Within 0.3 eV of their bottom, the conduction bands have minima at X (3 valleys). Valleys with a barrier of under 15 meV between them count as one.", "These bands leave out spin–orbit coupling, which our DFT code can't give with the PAW files that we made to hold 4f in the core. It would change the coefficient wherever it splits or moves a band's edge. In VASP's r²SCAN, the bands have an overlap of 0.74 eV with it, and an overlap of 0.68 eV without.", "BoltzTraP2 interpolated the bands from 517 k-points that symmetry leaves distinct, and misses further points in and around the overlap by about 1 meV.", "If the real crystal has a gap, even HSE06 may leave it too narrow or closed, since the structure was relaxed without one, which can move the bonds that set it.", "The undoped crystal's own electrons and holes change the coefficient by 10 μV/K or more up to 10²⁰ per cm³ at 300 K, up to 10²⁰ at 600 K and up to 10²⁰ at 900 K, and the second set's often at heavier doping and lower temperature too. Those values hang on the overlap, and on giving electrons and holes the same relaxation time.", "The undoped values hang on the overlap, and the coefficient above all on the assumption that electrons and holes have the same relaxation time.", "The highest power factor is sought among the dopings of 10¹⁷ to 10²¹ per cm³ that give the coefficient the carriers' own sign, and leave the Fermi level within 0.5 eV of the overlap. At 300, 600 and 900 K it is still rising at one of those limits. At 300, 600 and 900 K its coefficient is under 100 μV/K in size, so the carriers' own conduction of heat would leave a poor thermoelectric."]}, "run_times": {"this_property": ["Our DFT code, r²SCAN single point with band energies, 5 runs (2 atoms, 11×11×11 k-mesh): from 7 s (bands at 45 k-points) to 8 s (bands at 246 k-points) on 4 vCPUs (Intel Xeon), summing to 38 s.", "Gaussian-process model of a hybrid's correction to the bands, 3 runs: 1 to 2 s each on 4 vCPUs (AMD EPYC), summing to 5 s.", "Our DFT code, HSE06 single point with band energies, 2 runs (2 atoms, 6×6×6 k-mesh, light settings): 55 s (bands at 28 k-points) and 95 s (bands at 20 k-points) on 16 vCPUs (Intel Xeon).", "BoltzTraP2, band interpolation and Boltzmann transport (2 atoms, 4 bands, 517 irreducible k-points): 44 s on 4 vCPUs (AMD EPYC).", "BoltzTraP2, band interpolation and search for valleys (2 atoms, 4 bands, 517 irreducible k-points): 52 s on 4 vCPUs (AMD EPYC).", "Together these used 49 vCPU-minutes."]}}